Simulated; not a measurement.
{"step": "AlCpCl2* → AlCl2* + (Cp)*", "abbreviations": {"Cp": "cyclopentadienyl, C5H5"}, "face": "θ-CuAl₂(101)", "about": "Part of a network of reactions for the thermal atomic layer deposition of CuAl2 on itself. The slab was cut from the crystal at rev-vdW-DF2's lattice (a = 6.044, c = 4.870 Å), and is 6.3 Å thick, with its lowest 42% of atoms held and Al and Cu outermost. In rev-vdW-DF2 its surface energy is 20% above that of the lowest face that was tried, (001), at chemical potentials midway between those of the film's equilibria with its two neighbouring solids. In rev-vdW-DF2's tests of this slab with Cl, CO and an adatom, a finer k-mesh than the energies' moved an energy of adsorption by up to 0.03 eV (2.5%), a wider cell (where the site was the same) by 0.01 eV (1.1%), and more held layers by 0.11 eV (10.4%), where the percentages are of those energies' mean size. By rev-vdW-DF2's static energies this ending would take up more Al even at the film's Al-poor limit, so a lone fragment here binds to a face that would probably be partly covered. The film is taken to be this form of the crystal, though it may grow in another, or be amorphous.", "method": "Plane-wave PAW DFT in our DFT code. rev-vdW-DF2 made the structures and vibrations, from starts that learned potentials proposed, and r²SCAN+rVV10, optB88-vdW and RPBE are single points on those structures. optB88-vdW is close kin to rev-vdW-DF2, so their agreement shows little, and RPBE has no dispersion, so it binds large fragments too weakly. A star marks what is adsorbed. Each fragment is alone in its cell on a clean face, where a film that grows is crowded and rough. Energies are electronic, with no zero-point energy unless they say so. The slab is Al48Cu24, with its lowest 30 atoms held, in a cell of 1.41 nm² by 22.5 Å, with a dipole correction. Its k-mesh is 2×2 shifted for structures and 3×3 shifted for energies, which are extrapolated from a Gaussian smearing of 0.2 eV. Each energy had a search for lower electronic states. rev-vdW-DF2's also tested for a magnet, and the other methods have spin only where it found one. Wavenumbers are with the slab held still, so by the reduced mass the stretch of a bond to one of its atoms is too low, by up to about half where that atom is much the lighter. Reactants and products are each at their lowest found, and apart, from runs that aren't among those timed here. Free molecules and solids were relaxed in rev-vdW-DF2 too, in cells and meshes of their own, and each method has one cutoff for them and the slab. Atoms count as bonded within 1.22 times the sum of their covalent radii plus 0.1 Å, and hollows of different stacking aren't told apart.", "search": "The learned potential PET-MAD began 32 scans, and refined the lowest, which it also tried at 24 other places. Another learned potential climbed from 32 copies of the lowest tops. DFT tried 3 of the lowest paths, and a lower one may exist. Moves between sites and conformers are taken to be faster than the step. One calculator jumped between all these structures, which is the likely cause of any warning on its trajectory's energy.", "known_errors": ["Against 15 barriers of small molecules on Ru, Rh, Ir and NiAl, derived from measurements (three are those of functionals that match molecular beams, one of them RPBE), the mean absolute error was 0.41 eV (46% of the mean size) in rev-vdW-DF2, 0.50 (55%) in r²SCAN+rVV10, 0.35 (39%) in optB88-vdW and 0.16 (18%) in RPBE. On average rev-vdW-DF2 put the 7 from the gas 0.56 eV (77%) too low, the 5 splittings on the surface 0.29 eV (31%) too low and the 3 recombinations 0.28 eV (22%) too high. In rev-vdW-DF2, 29 differences between them of over 0.2 eV (0.87 on average) were 58% off, and 86% had the right sign. So rev-vdW-DF2 missed our pass mark (0.2 eV and 25%, with differences under 50% off and 85% right in sign). RPBE met it. Trends between faces are barely tested. No measured case had a halogen, a precursor or a large ligand, or was on Mo or a silicide.", "In all 26 whole reactions that were checked against tabulated enthalpies (of metal halides, carbonyls and RuO₄), all four methods put the way from the gaseous precursor to the film too far uphill, by a mean 1.6 to 1.9 eV a molecule (47% to 57% of the mean size). Their spread doesn't show this error, and how it's shared among the steps is unknown.", "A random 162 steps were searched again on PET-MAD alone, about three times as hard and from another seed. In rev-vdW-DF2 its top was over 0.1 eV lower (about 14% of a typical barrier) in 24, and that much higher in 11. Only 10 of the lower ones were converged saddles that lead to the products, and those were at most 0.5 eV lower.", "As a test of the program alone, VASP made r²SCAN+rVV10 single points on the same structures for 1099 steps of smaller fragments without spin. Its barriers differed from our DFT code's by a mean 0.004 eV (0.6% of their mean size), and by at most 0.03."], "outcome": "The top is a saddle that was converged on DFT's forces, with a negative curvature along its mode. DFT relaxations from its two sides gave the structures before and after it. Those could stop at 0.05 eV/Å, so either may be a shelf and no true minimum.", "top_above_the_reactants_eV": {"rev-vdW-DF2": 0.57, "r²SCAN+rVV10": 0.46, "optB88-vdW": 0.59, "RPBE": 0.55, "range": "0.13 eV, 24% of their mean size (0.13 eV without RPBE)"}, "top_above_the_free_molecule_eV": {"rev-vdW-DF2": -1.1, "r²SCAN+rVV10": -1.34, "optB88-vdW": -1.15, "RPBE": 0.12, "range": "1.46 eV, 157% of their mean size (0.24 eV without RPBE)", "signs": "differ, but only by RPBE's"}, "reaction_energy_eV": {"rev-vdW-DF2": 0.21, "r²SCAN+rVV10": 0.18, "optB88-vdW": 0.25, "RPBE": 0.15, "range": "0.10 eV, 51% of their mean size (0.07 eV without RPBE)", "signs": "agree"}, "rates": {"about": "By transition-state theory, at kT/h over the highest in free energy of the top and the two sides, with no tunnelling, diffusion or count of equivalent paths. Where two fragments meet, a constant is per site, and is to be multiplied by both coverages. The adsorbate's atoms vibrate harmonically on a rigid slab, with imaginary modes and those under 50 cm⁻¹ raised to that, which understates the entropy of what is loosely bound.", "°C": [200, 300, 400], "forward": {"rev-vdW-DF2_zero_point_change_to_the_top_eV": -0.02, "rev-vdW-DF2_prefactor_over_the_top_at_300_°C_per_s": "3.9e+12", "log10_rate_constant_per_s": {"rev-vdW-DF2": [6.7, 7.7, 8.5], "r²SCAN+rVV10": [7.9, 8.7, 9.3], "optB88-vdW": [6.4, 7.5, 8.3], "RPBE": [6.9, 7.9, 8.7], "range": [1.5, 1.2, 1.0], "range_without_RPBE": [1.5, 1.2, 1.0]}}, "backward": {"rev-vdW-DF2_zero_point_change_to_the_top_eV": -0.01, "rev-vdW-DF2_prefactor_over_the_top_at_300_°C_per_s": "1.2e+12", "log10_rate_constant_per_s": {"rev-vdW-DF2": [8.4, 9.0, 9.5], "r²SCAN+rVV10": [9.3, 9.8, 10.1], "optB88-vdW": [8.5, 9.2, 9.6], "RPBE": [8.0, 8.8, 9.3], "range": [1.3, 1.0, 0.8], "range_without_RPBE": [0.9, 0.8, 0.6]}}, "from_the_gas": {"about": "Of an ideal gas that is trapped at every collision, and then either leaves or takes this step, on 15 sites a nm².", "collisions_per_site_and_s_at_10_Pa": [6300.0, 5700.0, 5300.0], "log10_chance_per_collision": {"rev-vdW-DF2": [0.0, 0.0, 0.0], "r²SCAN+rVV10": [0.0, 0.0, 0.0], "optB88-vdW": [0.0, 0.0, 0.0], "RPBE": [-6.2, -5.8, -5.5], "range": [6.2, 5.8, 5.5], "range_without_RPBE": [0.0, 0.0, 0.0]}}}, "in_rev-vdW-DF2": {"apart": {"AlCpCl2*": "Al to 1 Al and 1 Cu; C to 1 Al; Cl to 1 Al", "AlCl2*": "Al to 1 Al and 1 Cu; Cl to 1 Al", "(Cp)*": "C to 1 Al; C to 1 Cu"}, "along_the_path": {"before": {"eV_against_the_top_on_the_structures_mesh": -0.12, "parting_Al1–C8_Å": 2.13, "bonded": "Al to 1 Al and 1 Cu; C to 1 Al; Cl to 1 Al"}, "top": {"eV_against_the_top_on_the_structures_mesh": 0.0, "parting_Al1–C8_Å": 2.79, "bonded": "Al to 1 Al and 1 Cu; C to 1 Cu; C to 1 Al; Cl to 1 Al"}, "after": {"eV_against_the_top_on_the_structures_mesh": -0.19, "parting_Al1–C8_Å": 4.1, "bonded": "Al to 2 Al and 1 Cu; C to 1 Cu; C to 1 Al; Cl to 1 Al"}}, "at_the_top": {"bonds_to_the_slab_Å": {"Al1–Cu(s)": [2.28], "Al1–Al(s)": [3.03], "C2–Cu(s)": [2.37], "C4–Al(s)": [2.15], "Cl13–Al(s)": [2.42]}, "own_bonds_Å": {"C2–C4": 1.46, "C4–C6": 1.44, "C6–C8": 1.4, "C2–C10": 1.4, "C8–C10": 1.43, "Al1–Cl12": 2.13, "Al1–Cl13": 2.33}, "bader_charge_e": -0.43, "bader_charges_e": {"Al1": 1.87, "C2": -0.14, "C4": -0.46, "C6": -0.06, "C8": -0.14, "C10": -0.05, "Cl12": -0.81, "Cl13": -0.86}, "work_function_eV": {"clean": 4.6, "with_it": 4.54}, "d_band_centre_of_the_bonded_atoms_when_clean_eV": -3.3, "largest_move_of_a_slab_atom_Å": 0.26, "wavenumbers_cm-1": "73i 32 42 55 82 90 104 112 128 143 183 206 262 314 513 581 597 705 735 754 802 814 844 891 965 997 1034 1047 1093 1223 1305 1352 1383 1438 3064 3065 3101 3123 3127", "structure_Å": "Al1 0.00 0.00 1.88; C2 -3.61 -3.19 1.99; H3 -4.19 -4.11 1.93; C4 -4.19 -1.85 2.04; H5 -5.26 -1.68 2.24; C6 -3.18 -0.98 2.55; H7 -3.31 0.08 2.77; C8 -2.02 -1.72 2.75; H9 -1.15 -1.41 3.34; C10 -2.27 -3.08 2.40; H11 -1.57 -3.90 2.51; Cl12 -0.15 1.15 3.66; Cl13 1.59 -1.64 2.34; Cu(s) -0.02 0.17 -0.39; Al(s) 1.61 -1.65 -0.09; Cu(s) -2.98 -3.75 -0.22; Al(s) -4.34 -1.39 -0.05"}}, "notes": ["No barrier was sought between the gas and its adsorbed state."], "run_times": ["a search for a fragment's poses with the learned potential PET-MAD (85 atoms): 644 s on 16 vCPUs (AMD EPYC).", "a search for a step's saddles with the learned potential PET-MAD (85 atoms): 1,515 s on 16 vCPUs (Intel Xeon).", "rev-vdW-DF2 search for a saddle and its ends in our DFT code, with the learned potential PET-MAD choosing the steps (85 atoms): 709 s on 16 vCPUs (AMD EPYC).", "rev-vdW-DF2 relaxation of a slab in our DFT code (72 atoms): 53 s on 16 vCPUs (Intel Xeon).", "rev-vdW-DF2 single point on a slab in our DFT code, with a search for lower electronic states, 3 runs (72 to 85 atoms): 18 to 276 s each on 16 vCPUs (AMD EPYC, Intel Xeon).", "r²SCAN+rVV10 single point on a slab in our DFT code, with a search for lower electronic states, 2 runs (72 to 85 atoms): 152 to 173 s each on 16 vCPUs (Intel Xeon).", "optB88-vdW single point on a slab in our DFT code, with a search for lower electronic states, 2 runs (72 to 85 atoms): 28 to 60 s each on 16 vCPUs (AMD EPYC, Intel Xeon).", "RPBE single point on a slab in our DFT code, with a search for lower electronic states, 2 runs (72 to 85 atoms): 21 to 48 s each on 16 vCPUs (AMD EPYC, Intel Xeon).", "searches for saddles and their ends with a learned potential, and not DFT (85 atoms): 23 s on one shared H100.", "rev-vdW-DF2 force constants of an adsorbate by finite differences in our DFT code, 3 runs (85 atoms): 305 to 616 s each on 16 vCPUs (AMD EPYC, Intel Xeon)."]}